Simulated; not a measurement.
{"formula": "Li4MnIrO6", "space_group": "C2", "property": "band gap", "method": {"name": "HSE06, without phonons or spin–orbit coupling", "program": "The DFT code (and the DFT code for the ground state's spin–orbit coupling)", "known_error": "In our tests on 44 magnetic insulators of 3d metals, HSE06 missed the measured gap, mostly an edge of absorption, by 0.7 eV on average, and was usually too wide."}, "notes": ["Whether the gap is direct is judged in the zone of the magnetic cell, which is twice as large as the crystal's primitive cell and folds its bands.", "HSE06 with spin–orbit coupling isn't set up here for magnets.", "Spin–orbit coupling, which is left out, may change this gap.", "An atomic sphere holds only a third to three quarters of a 4d or 5d ion's spin.", "The remaining notes are on the crystal's structure and ground state.", "The ground state's two gaps alone don't show whether spin–orbit coupling has inverted the bands.", "The magnetic orders were compared without spin–orbit coupling, which is strong on Ir, and can change which is lowest.", "r²SCAN+U can choose the wrong magnetic order, or give one to a crystal that really has none."], "caution": "Some of these results are doubtful; see the notes after them.", "values": {"band_gap_eV": 1.61, "gap_type": "direct", "least_direct_gap_eV": 1.61, "band_gap_with_spin_orbit_eV": null, "sizes_of_the_largest_moments_within_atomic_spheres_μB": {"Mn": 2.7, "Ir": 0.5, "O": 0.12}}, "structure": {"cell": {"a": 5.086, "b": 8.679, "c": 5.051, "beta": 110.23}, "sites": [["Li", "2a", 0, 0, 0], ["Li", "2a", 0, 0.3205, 0], ["Li", "2a", 0, 0.6571, 0], ["Li", "2b", 0, 0.1531, 0.5], ["Mn", "2b", 0, 0.8256, 0.5], ["Ir", "2b", 0, 0.4876, 0.5], ["O", "4c", 0.2281, 0.663, 0.7294], ["O", "4c", 0.2371, 0.8317, 0.2735], ["O", "4c", 0.2388, 0.9785, 0.7326]], "relaxed_in": "r²SCAN+U (U = 1.7 eV on Mn)", "starting_structure": "a calculated one from the Open Quantum Materials Database"}, "ground_state": {"method": "r²SCAN+U", "program": "The DFT code, and the DFT code for spin–orbit coupling, in r²SCAN's locally collinear form", "energy_above_hull_meV_per_atom": 21, "band_gap_eV": 0.32, "band_gap_with_spin_orbit_eV": 0.51, "magnetic_order": "antiferromagnetic"}, "notes_on_the_results": {"notes": ["HSE06 can hold up moments and open a false gap in a compound of a 4d or 5d metal that is really a metal, as many ruthenates and molybdates are.", "The remaining notes are on the crystal's structure and ground state.", "That build's U acts on slightly different orbitals, and its runs started from the ground state's moments, but not from its filling of the orbitals. The two runs' gaps are 0.51 eV with the coupling and 0.34 eV without it. The gap with the coupling is given as it stands, so its difference from the ground state's own gap includes the change of PAW data. With the coupling, single spins ended up to 24° from their starting order and axis, so its changes include that. The spins' common axis was held where it started, and another may be lower in energy.", "With spin–orbit coupling, Ir's spin density can point many ways within each atom, and r²SCAN has no unique form for that. The run with it takes the locally collinear form, which follows the spin's direction at each point. The gap and Ir's spin can depend strongly on that choice, and on the code. The projected form, which is the DFT code's default and takes only the spin along one axis, tends to give narrower gaps, and the multicollinear form wider ones. None is known to be the most accurate."]}, "run_times": {"this_property": ["HSE06 single point (24 atoms, 32 k-points, spin-polarised): 61 s on 16 vCPUs (Intel Xeon)."]}}